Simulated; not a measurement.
{"title": "The residual resistivity of CoSi2 (fluorite) with B on sites of Si, 2.9 for each 100 of all its sites, which is 4% of its Si sites", "composition, at.%": {"Co": 33.3, "Si": 63.8, "B": 2.9}, "the perfect crystal": "CoSi2 (fluorite), Fm-3m (225)", "series": ["The residual resistivity of CoSi2 (fluorite) with B on sites of Si", "The residual resistivity of CoSi2 (fluorite) with defects, about 3 for each 100 of all the crystal's sites", "The residual resistivity of silicides with B on sites of Si, about 3 for each 100 of all the crystal's sites"], "method": "The Kubo–Greenwood formula, summed by our own script on the levels and velocities of plane-wave PAW DFT in VASP 6.6.1, in r²SCAN, PBEsol and LDA, all on structures that PBEsol relaxed at 520 eV on 2×2×2 k-points. Each method has one self-consistent run on each cell, on 8 other inequivalent k-points, at 400 eV, with a Gaussian smearing of 0.1 eV and the PBE PAW datasets B, Si and Co. These cells have no spin, since PBEsol, begun with parallel moments, had kept none over 0.15 μB by the end of its relaxation, though its iterations can lose weak ones. A periodic cell conducts perfectly by itself, so each one's conductivity, as a mean over directions, was summed with an added scattering rate η of 0.1 to 0.5 eV (a Lorentzian's half width), and fitted to 1/(ρ + aη) + cη. The result is the cells' mean ρ, and the extrapolation is our own. The atoms are at rest, so it leaves out phonons, as well as grain boundaries, surfaces, spin–orbit coupling and localisation beyond the cell.", "structures found by": "Three supercells of different shapes each had 69 Co and 138 Si sites. In each, 6 random Si atoms were replaced by B. Each cell was shaken and relaxed on the learned potential PET-MAD, and PBEsol then relaxed its atoms and its cell. The disorder is frozen in, and wasn't annealed. We didn't calculate whether the crystal would hold so much, or would hold it in this form, so a real film may instead have other defects, clusters or a second phase.", "our tests": "We compared about 680 of our results with about 3 defects for each 100 sites, in PBEsol, with the dilute limit by another method and program, which they needn't match exactly. In hosts with ample carriers, about 530 defects with no spin gave a median of 0.99 times that limit, with four fifths between 0.78 and 1.22 times, and all between 0.3 and 2.5. Another 70 weak scatterers, whose limit is under 5 µΩ·cm, gave 0.8 to 2.3 times, and 34 that were run with spin 0.2 to 1.9. In semimetals and other hosts with few carriers, 46 gave 0.1 to 3.3 times. That leaves out the cases that we call unresolved and ten whose guests lay in another place, and no larger amount was compared. The functionals share these errors, so their spread is no bound on them.", "lab check": "This method narrowly passed its lab check on crystals. r²SCAN (or PBEsol, for three with moments) was off by a factor of 1.32 on average, where our limit for passing is 1.35, against the measured residual resistivities of 21 crystals with 2 to 26% of vacancies or solutes. It gave 0.6 to 1.3 times the measured value, but 3.5 times for one nitride whose perfect crystal is unstable. It put in the right order all ten pairs that differ only in amount, and whose measured values differ by over 20%. None had interstitials or exchanged atoms, and none was of NiAl, TiN, Ru, Mo, Rh or Ir.", "results": {"r²SCAN": {"the residual resistivity, in µΩ·cm": 63.0, "the same from each cell alone, µΩ·cm": [54.8, 65.9, 68.2], "the same from η of 0.2 to 0.6 eV, µΩ·cm": 65.2, "the same for the perfect crystal, which should give zero, µΩ·cm": 0.3, "states at the Fermi level, per eV and atom": 0.3, "the perfect crystal's states there": 0.31}, "PBEsol": {"the residual resistivity, in µΩ·cm": 60.4, "the same from each cell alone, µΩ·cm": [51.3, 64.5, 65.4], "the same from η of 0.2 to 0.6 eV, µΩ·cm": 62.7, "the same for the perfect crystal, which should give zero, µΩ·cm": 0.4, "states at the Fermi level, per eV and atom": 0.33, "the perfect crystal's states there": 0.34}, "LDA": {"the residual resistivity, in µΩ·cm": 59.8, "the same from each cell alone, µΩ·cm": [50.6, 63.8, 64.9], "the same from η of 0.2 to 0.6 eV, µΩ·cm": 62.1, "the same for the perfect crystal, which should give zero, µΩ·cm": 0.4, "states at the Fermi level, per eV and atom": 0.33, "the perfect crystal's states there": 0.34}}, "the methods' range, as % of their mean": 5, "the resistivity over the number of defects for each 100 of all the sites, µΩ·cm": {"r²SCAN": 22, "PBEsol": 21, "LDA": 21}, "each element's rough share of the states at the Fermi level within the atoms' spheres, in r²SCAN, %": {"Co": 79, "Si": 20, "B": 1}, "the relaxed cells, in PBEsol": {"density, g/cm³": 5.11, "the perfect crystal's density, g/cm³": 5.09, "swelling over the perfect crystal with as many sites, % by volume (unsure by 0.5 points or more)": -1.7, "the largest principal strain of any cell against the perfect crystal, at equal volumes, % (unsure by up to 2 points)": 0.7, "rms move of the atoms from their sites, Å": 0.19, "shortest and typical distance from an atom of the first element to the nearest of the second, Å": {"B–B": [3.1, 4.16], "B–Co": [1.97, 2.0], "B–Si": [2.21, 2.28], "Co–Co": [2.61, 3.63], "Co–Si": [2.2, 2.27], "Si–Si": [2.46, 2.57]}}, "the first cell": {"vectors, Å": [[5.272, -7.922, 7.948], [-10.536, -7.959, -2.692], [7.858, -7.956, -10.598]], "atoms, Å": [["B", 1.09, -14.79, -9.51], ["B", 8.89, -12.2, -1.03], ["B", 1.6, -11.6, 1.55], ["B", 1.03, -12.21, -1.55], ["B", -1.02, -12.04, 3.59], ["B", -3.66, -6.9, 1.05], ["Si", 3.9, -11.9, -6.6], ["Si", 3.88, -11.77, -9.26], ["Si", 6.52, -9.27, -6.61], ["Si", 6.52, -9.21, -9.32], ["Si", -1.28, -14.61, -9.35], ["Si", 1.37, -17.1, -6.8], ["Si", 3.92, -14.57, -3.92], ["Si", 3.89, -14.54, -6.52], ["Si", 6.59, -11.93, -3.89], ["Si", 6.42, -11.96, -6.71], ["Si", -1.32, -17.25, -6.66], ["Si", -1.38, -17.23, -9.43], ["Si", 1.34, -14.56, -6.58], ["Si", 3.94, -17.19, -3.96], ["Si", 6.5, -14.59, -1.29], ["Si", 6.52, -14.53, -3.99], ["Si", 9.19, -11.86, -4.18], ["Si", 1.29, -17.23, -4.03], ["Si", 6.52, -17.13, -1.28], ["Si", 3.87, -6.7, -6.54], ["Si", 9.12, -14.48, -1.29], ["Si", 1.25, -19.92, -1.47], ["Si", 1.47, -19.82, -4.08], ["Si", 3.91, -17.21, -1.34], ["Si", -1.27, -12.01, -9.32], ["Si", 1.22, -9.25, -6.6], ["Si", -1.28, -14.59, -6.74], ["Si", 1.25, -11.95, -3.9], ["Si", 1.31, -11.94, -6.62], ["Si", 3.85, -9.37, -3.86], ["Si", 3.95, -9.25, -6.56], ["Si", -4.0, -14.64, -6.69], ["Si", -3.92, -14.58, -9.34], ["Si", -1.29, -12.01, -6.74], ["Si", 1.27, -14.6, -4.0], ["Si", 3.95, -11.95, -1.21], ["Si", 3.87, -11.92, -3.87], ["Si", 6.6, -9.37, -1.32], ["Si", 6.65, -9.36, -3.92], ["Si", -1.37, -14.61, -4.08], ["Si", 1.23, -17.37, -1.48], ["Si", 3.84, -14.43, 1.3], ["Si", 3.81, -14.51, -1.28], ["Si", 6.52, -11.93, 1.41], ["Si", 6.61, -11.97, -1.24], ["Si", -1.34, -17.32, -1.46], ["Si", -1.33, -17.12, -4.05], ["Si", 1.25, -14.5, -1.38], ["Si", 1.21, -6.71, -6.49], ["Si", -6.6, -11.95, -6.66], ["Si", 9.14, -11.97, 1.28], ["Si", -3.96, -9.36, -6.71], ["Si", -3.99, -11.97, -6.68], ["Si", -1.34, -9.28, -4.02], ["Si", -1.38, -9.38, -6.66], ["Si", 1.25, -6.63, -3.93], ["Si", -1.38, -11.98, -4.04], ["Si", 1.29, -9.22, -1.25], ["Si", 1.26, -9.38, -3.9], ["Si", 3.95, -6.65, -1.32], ["Si", 3.94, -6.67, -3.94], ["Si", -3.95, -11.95, -4.04], ["Si", -1.39, -14.63, -1.39], ["Si", 3.98, -9.21, 1.38], ["Si", 3.92, -9.31, -1.28], ["Si", -3.96, -14.56, -1.37], ["Si", -3.98, -14.59, -4.04], ["Si", -1.26, -11.97, -1.37], ["Si", 1.32, -14.71, 1.16], ["Si", 3.93, -11.86, 4.06], ["Si", 3.84, -11.86, 1.4], ["Si", 6.62, -9.21, 4.01], ["Si", 6.57, -9.25, 1.36], ["Si", -1.26, -14.58, 1.19], ["Si", 1.29, -3.98, -3.94], ["Si", -6.55, -9.23, -4.01], ["Si", -1.32, -17.22, 1.28], ["Si", -3.92, -6.56, -4.14], ["Si", -3.95, -9.28, -4.01], ["Si", -1.33, -6.6, -1.36], ["Si", -1.38, -6.67, -3.95], ["Si", 1.31, -3.96, -1.31], ["Si", -3.97, -11.93, -1.37], ["Si", -1.18, -9.37, 1.25], ["Si", -1.21, -9.46, -1.32], ["Si", 1.3, -6.59, 1.33], ["Si", 1.3, -6.62, -1.31], ["Si", -6.57, -11.88, -1.37], ["Si", -6.6, -11.93, -4.02], ["Si", -3.94, -9.25, -1.43], ["Si", -1.37, -11.89, 1.28], ["Si", 1.26, -9.26, 4.05], ["Si", 1.35, -9.33, 1.36], ["Si", 3.93, -6.57, 4.02], ["Si", 3.95, -6.6, 1.34], ["Si", -3.96, -11.89, 1.3], ["Si", -1.15, -14.35, 3.75], ["Si", -4.0, -4.02, -1.27], ["Si", 1.27, -11.9, 3.84], ["Si", 3.95, -9.17, 6.65], ["Si", 3.97, -9.16, 4.07], ["Si", -3.81, -14.43, 3.95], ["Si", -3.95, -14.52, 1.32], ["Si", -9.2, -9.18, -4.01], ["Si", -6.5, -6.57, -1.26], ["Si", -6.54, -9.24, -1.42], ["Si", -3.92, -6.65, -1.17], ["Si", 6.44, -11.96, -9.3], ["Si", -1.34, -3.95, -1.33], ["Si", -9.28, -9.25, -1.42], ["Si", -3.91, -9.19, 1.3], ["Si", 6.49, -14.54, -6.71], ["Si", -1.38, -6.67, 1.28], ["Si", 9.17, -11.86, -6.69], ["Si", 1.3, -3.95, 1.29], ["Si", 1.32, -17.05, -9.37], ["Si", -3.91, -11.87, 3.91], ["Si", 6.54, -17.2, -3.99], ["Si", -1.31, -9.25, 3.98], ["Si", 9.12, -14.43, -3.93], ["Si", 1.29, -6.6, 3.95], ["Si", 1.26, -19.78, -6.67], ["Si", -6.56, -11.89, 1.26], ["Si", 3.93, -17.09, -6.77], ["Si", 6.66, -19.96, -3.7], ["Si", 3.9, -9.19, -9.26], ["Si", 9.07, -17.24, -4.02], ["Si", 11.74, -14.45, -1.34], ["Si", 11.69, -14.41, -3.91], ["Si", 4.02, -19.79, -4.07], ["Si", -1.23, -14.47, -12.08], ["Si", 1.32, -11.81, -9.2], ["Co", -0.05, -15.88, -10.75], ["Co", 2.65, -13.53, -10.13], ["Co", 5.16, -10.56, -10.64], ["Co", 0.02, -18.45, -8.08], ["Co", 2.68, -15.47, -8.26], ["Co", 4.89, -13.44, -8.19], ["Co", 7.75, -10.62, -8.01], ["Co", 2.67, -18.44, -5.42], ["Co", 5.23, -15.87, -5.31], ["Co", 7.8, -13.19, -5.39], ["Co", 5.28, -18.52, -2.63], ["Co", 7.85, -15.84, -2.67], ["Co", 10.26, -12.85, -2.45], ["Co", -2.58, -13.25, -10.72], ["Co", -2.63, -15.94, -7.99], ["Co", 0.23, -13.41, -8.13], ["Co", 2.61, -10.5, -7.89], ["Co", 5.23, -7.9, -7.95], ["Co", 0.02, -15.92, -5.39], ["Co", 2.6, -13.22, -5.24], ["Co", 5.24, -10.63, -5.22], ["Co", -0.22, -18.8, -3.02], ["Co", 2.56, -15.9, -2.63], ["Co", 5.22, -13.23, -2.58], ["Co", 8.19, -10.84, -2.45], ["Co", 5.12, -15.83, 0.04], ["Co", 7.76, -13.36, 0.13], ["Co", -5.3, -13.28, -8.02], ["Co", -2.67, -10.71, -8.07], ["Co", -2.65, -13.3, -5.42], ["Co", -0.05, -10.67, -5.33], ["Co", 2.57, -8.04, -5.18], ["Co", -2.68, -15.93, -2.72], ["Co", -0.1, -13.32, -2.73], ["Co", 2.44, -10.78, -2.36], ["Co", 5.27, -8.06, -2.64], ["Co", 0.0, -16.0, -0.15], ["Co", 2.2, -12.87, 0.04], ["Co", 5.25, -10.62, 0.05], ["Co", 5.16, -13.22, 2.71], ["Co", 7.9, -10.6, 2.65], ["Co", -5.27, -10.6, -5.33], ["Co", -2.65, -7.97, -5.4], ["Co", -5.28, -13.25, -2.7], ["Co", -2.62, -10.63, -2.68], ["Co", -0.04, -8.0, -2.61], ["Co", 2.62, -5.32, -2.64], ["Co", -2.64, -13.22, -0.04], ["Co", 0.39, -10.99, 0.0], ["Co", 2.62, -7.95, 0.04], ["Co", -2.55, -15.79, 2.63], ["Co", 0.25, -13.06, 2.2], ["Co", 2.68, -10.47, 2.78], ["Co", 5.29, -7.89, 2.7], ["Co", 5.29, -10.52, 5.35], ["Co", -7.9, -10.56, -2.7], ["Co", -5.23, -7.78, -2.72], ["Co", -2.75, -5.3, -2.63], ["Co", -5.23, -10.52, -0.03], ["Co", -2.5, -8.1, -0.08], ["Co", -0.05, -5.3, 0.0], ["Co", -5.29, -13.2, 2.67], ["Co", -2.55, -10.59, 2.66], ["Co", -0.02, -7.96, 2.63], ["Co", 2.63, -5.26, 2.64], ["Co", -2.25, -12.92, 5.13], ["Co", -0.24, -10.87, 5.2], ["Co", 2.55, -7.86, 5.39], ["Co", 2.59, -23.67, -5.37]]}, "run_times": ["relaxations with the learned potential PET-MAD, and not DFT, 4 runs (207 atoms): 48 to 151 s each on 4 vCPUs (AMD EPYC).", "PBEsol test for moments, in VASP, 4 runs (207 atoms): 1,354 to 2,342 s each on 32 vCPUs (AMD EPYC).", "PBEsol relaxation, in VASP, 7 runs (207 atoms): 954 to 5,482 s each on 32 vCPUs (AMD EPYC, Intel Xeon).", "r²SCAN single point with optical matrix elements, in VASP, 6 runs (207 atoms): 1,421 to 4,442 s each on 32 vCPUs (AMD EPYC, Intel Xeon).", "PBEsol single point with optical matrix elements, in VASP, 6 runs (207 atoms): 939 to 2,337 s each on 32 vCPUs (AMD EPYC, Intel Xeon).", "LDA single point with optical matrix elements, in VASP, 6 runs (207 atoms): 1,078 to 3,051 s each on 32 vCPUs (AMD EPYC, Intel Xeon)."]}